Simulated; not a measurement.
{"formula": "In0.117Ga0.883N", "space_group": "P6_3mc", "property": "random alloy", "of": {"alloy": "In1-xGaxN", "x": 0.883}, "method": {"name": "r²SCAN on a special quasirandom cell of 120 atoms, at 0 K and without the entropy of mixing; the gap is HSE06's without spin–orbit coupling, self-consistent on one k-point, plus what a dense mesh adds in the end members, and with degenerate band edges averaged", "program": "The DFT code, and icet 4.0 for the arrangement", "known_error": "In our tests on 14 alloys of tetrahedral semiconductors, the gap (with spin–orbit coupling, where that was calculated) was on average 0.2 eV narrower than the measured one (mostly at low temperature); and two nitrides' bowing was on average 0.4 eV too small."}, "notes": ["The distances are means over each shared site's 4 nearest atoms.", "Our list of phases has no other structure of this formula, so none was compared."], "structure": {"cell": {"a": 3.225, "c": 5.245}, "sites": [[{"In": 0.117, "Ga": 0.883}, "2b", "1/3", "2/3", 0], ["N", "2b", "1/3", "2/3", 0.3771]], "relaxed_in": "r²SCAN", "starting_structure": "one between the relaxed InN and GaN, both begun in the structure of InN, which is a measured one from the Crystallography Open Database"}, "values": {"band_gap_eV": 2.76, "band_gap_with_spin_orbit_eV": 2.76, "gap_type": "direct", "valence_top_at": "Γ", "conduction_bottom_at": "Γ", "bowing_at_this_x_eV": 1.45, "end_members_gaps_in_this_structure_eV": {"InN": 0.67, "GaN": 3.2}, "mixing_energy_meV_per_atom": 19.8, "interaction_parameter_eV_per_shared_site": 0.383, "formation_energy_eV_per_atom": -0.569, "density_g_per_cm3": 6.26, "volume_Å3_per_atom": 11.81, "volume_above_vegards_law_percent": -0.1, "mean_nearest_neighbour_distances_Å": {"In–N": 2.12, "Ga–N": 1.95}}, "ground_state": {"method": "r²SCAN", "program": "dft", "energy_above_hull_meV_per_atom": 20}, "notes_on_the_results": {"notes": ["The structure is the supercell's average, in InN's symmetry, and the atoms lie up to 0.21 Å from its sites. A learned potential took the relaxation's first steps, and DFT finished it.", "The formation energy is relative to α-Ga, tetragonal In and N₂ molecules."]}, "run_times": {"this_property": ["r²SCAN single point, 7 runs (4 atoms): from 2 s (600 k-points, light settings) to 6 s (196 k-points, spin-polarised) on 4 vCPUs, summing to 28 s.", "r²SCAN relaxation, 2 runs (4 atoms): 2 s (245 k-points, 3 steps) and 13 s (847 k-points, 4 steps) on 4 vCPUs.", "r²SCAN relaxation, 2 runs: 10 s (4 atoms, 4,332 k-points, 2 steps) and 7.1 min (120 atoms, 2×2×2 k-mesh, 4 steps) on 16 vCPUs.", "r²SCAN single point with band energies, 6 runs (4 atoms): from 1 s (245 k-points, bands at 3 k-points) to 9 s (847 k-points, bands at 300 k-points) on 4 vCPUs, summing to 19 s.", "r²SCAN single point with band energies (120 atoms, 1 k-point, bands at 1 k-point): 25 s on 16 vCPUs (AMD EPYC).", "The learned potential PET-MAD, relaxations of the shaken end members, with the choice of their supercell (120 atoms): 82 s on 4 vCPUs (AMD EPYC).", "HSE06 single point with band energies, 4 runs (4 atoms, bands at 1 k-point): from 10 s (320 k-points) to 13 s (30 k-points) on 16 vCPUs (AMD EPYC), summing to 47 s.", "icet and the learned potential PET-MAD, search for a special quasirandom structure, and its relaxation to start DFT from (120 atoms): 38 s on 4 vCPUs (Intel Xeon).", "r²SCAN+SOC single point with band energies, 2 runs (4 atoms, 30 k-points, bands at 1 k-point): 5 to 6 s each on 4 vCPUs (AMD EPYC).", "HSE06 single point with unfolded bands (120 atoms, 1 k-point, bands at 1 k-point): 14 min on 16 vCPUs (AMD EPYC).", "Together these used 6.1 vCPU-hours.", "Its runs, timed or not, include those on its pure end members."]}}